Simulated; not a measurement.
{"material": "amorphous SiO₂/largely crystalline HfO₂ with an oxide layer of 75% Ba and 25% Y", "family": "dipole layers between amorphous silica and largely crystalline hafnia", "design": {"dopant": "Ba", "codopant": "Y", "share": 25}, "added_cations_1e14_per_cm2": {"Ba": 5.44, "Y": 1.81}, "method": "Learned potentials made this structure. NEP89 quenched the two films, and PET-MAD relaxed them, and then, with every mass set to 25 u, melted the middle of the stack at 5000 K, held it at 3200 K for 4.5 ps, cooled it to 1400 K in 9 ps and then to 100 K, and relaxed it. r²SCAN at 500 eV (PAW, Γ point, dipole correction) then relaxed it for up to 12 steps, towards 0.12 eV/Å. Atoms tagged 0 stayed where the potentials put them, and those tagged 2 moved as one body. The undoped stacks' and crystalline oxides' values were calculated beforehand in the DFT code, with the same PAW files. A threshold shift is the vacuum step of a blank, which is the same stack with a layer of HfO₂, less this stack's.", "check_against_measurements": "This method missed its check: for six elements, differences between mean shifts were 0.32 V off, where 0.25 was allowed and predicting no change gives 0.44. That supports a large change's direction, and not its size. The other quantities are unchecked. No measured shift was compared for Ba. Measured with Y alone, in other stacks: −0.14 V for 0.1 nm of its oxide, and −0.22 V for 0.7 nm (Zheng et al., IEEE Transactions on Electron Devices, 2022).", "limits": "There is no silicon channel, gate metal or fixed charge, and the layer was put at the interface by hand. The potentials have no explicit long-range electrostatics. PET-MAD's energies favour large dipoles more than r²SCAN's do, so it probably exaggerates differences between layers. The slab's free faces can set its gap. The melt's height is fixed by an assumed volume for each oxide, which the added thickness mostly repeats.", "note": "This is one small glass. Its step scatters from glass to glass by 0.6 to 1.2 V, depending on the layer, so only the mean of many is a prediction. A state's shares are as the DFT code divides it among the atoms, and another division would give other shares.", "zero_of_the_shifts": "The blank only adds HfO₂ to HfO₂, which should shift nothing, yet its vacuum step lies 0.26 ± 0.05 V from that of the stack with no layer, for an unknown cause. So the zero of these shifts is unsure by about that much, and those from the blank were mostly more negative than the measured ones.", "threshold_shift_of_all_cells_V": {"mean": -1.22, "standard_error": 0.086, "cells": 128, "mean_from_the_stack_with_no_layer": -0.955}, "r2SCAN": {"vacuum_step_hafnia_less_silica_eV": -0.502, "slab_gap_eV": 3.886, "highest_filled_state_shares": {"O": 0.92, "Si": 0.03, "Hf": 0.01, "Y": 0.0, "Ba": 0.05}, "lowest_empty_state_shares": {"O": 0.41, "Si": 0.0, "Hf": 0.58, "Y": 0.0, "Ba": 0.0}, "threshold_shift_V": -0.504, "largest_force_left_eV_per_angstrom": 0.09, "dopants": {"Ba": {"effective_coordination_number": 4.84, "oxygen_bond_angstrom": 2.697, "share_of_its_oxygens_on_Si": 0.62, "share_of_its_oxygens_on_Hf": 0.38}, "Y": {"effective_coordination_number": 5.53, "oxygen_bond_angstrom": 2.309, "share_of_its_oxygens_on_Si": 0.25, "share_of_its_oxygens_on_Hf": 0.83}}, "Si_O_Si_bridges": 44, "oxygens_on_one_Si": 9, "O_O_bonds": 0}, "structure_from_the_learned_potentials": {"cell_angstrom": [10.5, 10.5, 30.0], "elements": "O Si O Si O O O O O O Si O Si O O O O Si O Si O O O Si O O Si O O O O Si Si Si O O Si O Si O O O O O O O Si Si Si O Si O Si Si O Si O O O O Si O Si Si O O O O O O Si O O Hf O O Hf Hf Hf Hf O Hf O O Hf O Hf Hf Hf Hf O Hf O O O Hf O O Hf Hf O O O O O O O O O O O Hf Hf O O O O O Hf O Hf Hf O Hf Hf O O O Hf O O O O O O O Hf O O O O O O O Y O Ba Ba Ba O Ba O O O Ba O O Ba O Y O", "tags": "01110011101001001010010001100110000011100011000111010000011110111111101121121222211212222111122112211222212212121121222121121112222112111112121111111111111111111", "positions_angstrom": [[3.092, 1.121, 7.803], [9.917, 8.302, 11.768], [5.376, 5.6, 10.004], [4.23, 8.754, 12.657], [2.183, 6.984, 6.012], [3.866, 6.94, 8.053], [1.746, 2.341, 9.668], [10.019, 8.058, 10.165], [1.27, 1.227, 11.883], [9.058, 6.115, 8.721], [1.754, 10.234, 11.432], [5.565, 9.463, 7.645], [1.804, 0.98, 8.769], [0.169, 5.564, 10.652], [3.583, 2.873, 5.989], [0.832, 9.074, 6.651], [9.719, 2.573, 10.506], [8.568, 6.41, 7.211], [1.845, 10.23, 9.793], [7.041, 9.083, 8.207], [3.903, 4.361, 8.286], [9.968, 6.941, 12.606], [1.005, 6.893, 8.324], [4.42, 4.039, 6.772], [9.868, 6.897, 6.322], [4.09, 7.2, 12.134], [6.617, 5.413, 11.072], [9.535, 0.22, 5.643], [8.294, 2.97, 8.272], [7.726, 4.427, 10.451], [3.309, 9.865, 11.796], [8.001, 0.454, 6.175], [0.483, 0.132, 6.377], [3.167, 1.306, 6.198], [6.786, 10.088, 5.437], [8.024, 4.979, 6.588], [3.165, 5.877, 11.898], [7.171, 6.916, 11.39], [5.054, 4.029, 13.38], [7.524, 7.674, 7.453], [7.779, 2.079, 5.997], [0.487, 0.898, 7.824], [6.945, 8.997, 9.802], [10.122, 4.661, 13.563], [7.997, 10.326, 7.704], [5.934, 3.531, 6.979], [3.774, 6.914, 6.408], [8.202, 2.917, 9.928], [0.767, 2.564, 10.993], [0.703, 9.234, 12.117], [7.532, 3.424, 6.92], [4.644, 4.532, 14.839], [3.947, 5.738, 9.159], [5.308, 9.598, 6.048], [4.627, 8.132, 5.697], [0.841, 7.464, 6.8], [4.285, 0.281, 5.631], [5.318, 2.444, 13.234], [5.808, 9.16, 12.189], [7.958, 8.848, 15.219], [6.655, 8.382, 16.126], [4.343, 5.45, 5.944], [10.376, 6.621, 9.493], [7.071, 8.531, 11.341], [6.301, 4.868, 12.598], [1.841, 6.057, 12.794], [1.183, 3.782, 11.92], [2.834, 5.864, 10.298], [7.121, 1.869, 10.423], [1.712, 0.873, 5.566], [0.372, 5.359, 12.316], [8.465, 9.069, 12.021], [3.78, 3.15, 22.556], [6.602, 8.492, 19.324], [4.898, 2.474, 18.632], [8.981, 8.396, 24.51], [1.434, 8.568, 18.938], [10.278, 3.145, 24.139], [2.366, 8.398, 23.038], [5.03, 3.146, 24.14], [6.501, 10.146, 22.748], [6.66, 1.415, 19.32], [2.297, 3.501, 19.319], [9.03, 6.644, 22.553], [9.476, 10.333, 20.445], [8.98, 1.398, 24.51], [10.277, 6.645, 24.138], [10.279, 10.144, 24.139], [7.615, 1.395, 23.035], [1.069, 5.013, 18.462], [2.643, 8.484, 20.881], [3.968, 2.984, 20.369], [8.115, 4.001, 16.036], [9.03, 10.144, 22.553], [3.732, 8.398, 24.514], [8.63, 2.526, 17.103], [6.8, 1.571, 17.132], [3.731, 4.902, 24.514], [2.365, 4.898, 23.039], [4.005, 6.837, 20.334], [5.504, 10.191, 18.943], [0.922, 4.896, 24.561], [3.731, 1.399, 24.513], [8.981, 4.897, 24.511], [1.252, 6.647, 22.75], [10.41, 3.064, 18.296], [9.031, 3.146, 22.552], [6.174, 8.395, 24.558], [7.868, 3.065, 18.98], [6.503, 3.145, 22.75], [2.378, 1.584, 17.112], [5.029, 10.145, 24.14], [1.432, 1.645, 18.858], [5.382, 6.934, 18.852], [6.173, 1.395, 24.561], [8.114, 10.296, 18.969], [1.252, 3.146, 22.751], [1.252, 10.148, 22.75], [7.616, 4.895, 23.035], [5.245, 1.373, 20.858], [2.364, 1.397, 23.039], [9.394, 6.502, 20.453], [0.142, 4.834, 20.603], [7.615, 8.396, 23.035], [4.036, 10.155, 20.499], [9.923, 6.21, 18.566], [9.399, 1.014, 16.041], [3.78, 10.147, 22.555], [5.028, 6.645, 24.139], [6.501, 6.645, 22.748], [3.781, 6.648, 22.554], [1.648, 5.006, 16.627], [7.912, 8.161, 20.784], [0.923, 8.396, 24.562], [2.962, 9.963, 18.714], [2.634, 1.312, 20.711], [9.286, 3.296, 20.452], [4.325, 4.909, 20.598], [8.036, 4.983, 20.9], [0.923, 1.395, 24.563], [2.369, 6.632, 19.024], [6.173, 4.894, 24.561], [5.181, 8.486, 20.847], [10.422, 8.402, 20.33], [4.376, 0.64, 17.225], [5.594, 9.62, 16.183], [5.878, 4.744, 17.287], [1.421, 3.248, 14.884], [8.221, 6.037, 14.412], [7.521, 8.161, 17.544], [3.243, 7.011, 15.68], [0.789, 8.382, 17.096], [5.988, 6.973, 15.752], [10.462, 1.604, 20.557], [4.782, 1.768, 10.796], [3.87, 4.459, 12.276], [7.955, 1.394, 20.957], [7.101, 0.693, 14.389], [0.263, 10.394, 18.746], [9.401, 9.516, 16.989], [3.859, 8.902, 14.16]]}, "structure_after_r2SCAN": {"cell_angstrom": [10.5, 10.5, 30.0], "elements": "O Si O Si O O O O O O Si O Si O O O O Si O Si O O O Si O O Si O O O O Si Si Si O O Si O Si O O O O O O O Si Si Si O Si O Si Si O Si O O O O Si O Si Si O O O O O O Si O O Hf O O Hf Hf Hf Hf O Hf O O Hf O Hf Hf Hf Hf O Hf O O O Hf O O Hf Hf O O O O O O O O O O O Hf Hf O O O O O Hf O Hf Hf O Hf Hf O O O Hf O O O O O O O Hf O O O O O O O Y O Ba Ba Ba O Ba O O O Ba O O Ba O Y O", "tags": "01110011101001001010010001100110000011100011000111010000011110111111101121121222211212222111122112211222212212121121222121121112222112111112121111111111111111111", "positions_angstrom": [[3.092, 1.121, 7.803], [9.937, 8.359, 11.714], [5.386, 5.612, 9.98], [4.224, 8.847, 12.629], [2.183, 6.984, 6.012], [3.866, 6.94, 8.053], [1.746, 2.357, 9.639], [10.038, 8.1, 10.115], [1.272, 1.265, 11.859], [9.058, 6.115, 8.721], [1.774, 10.276, 11.413], [5.565, 9.463, 7.645], [1.804, 0.98, 8.769], [0.179, 5.577, 10.605], [3.583, 2.873, 5.989], [0.832, 9.074, 6.651], [9.72, 2.597, 10.507], [8.568, 6.41, 7.211], [1.813, 10.232, 9.777], [7.041, 9.083, 8.207], [3.903, 4.361, 8.286], [10.014, 7.0, 12.534], [1.005, 6.893, 8.324], [4.42, 4.039, 6.772], [9.868, 6.897, 6.322], [4.058, 7.287, 12.12], [6.632, 5.439, 11.039], [9.535, 0.22, 5.643], [8.294, 2.97, 8.272], [7.742, 4.464, 10.408], [3.348, 9.952, 11.71], [8.001, 0.454, 6.175], [0.483, 0.132, 6.377], [3.167, 1.306, 6.198], [6.786, 10.088, 5.437], [8.024, 4.979, 6.588], [3.16, 5.946, 11.892], [7.182, 6.942, 11.369], [5.058, 4.115, 13.368], [7.524, 7.674, 7.453], [7.779, 2.079, 5.997], [0.487, 0.898, 7.824], [6.931, 9.01, 9.792], [10.024, 4.658, 13.397], [7.997, 10.326, 7.704], [5.934, 3.531, 6.979], [3.774, 6.914, 6.408], [8.203, 2.941, 9.932], [0.776, 2.598, 10.968], [0.718, 9.284, 12.096], [7.532, 3.424, 6.92], [4.695, 4.67, 14.805], [3.947, 5.738, 9.159], [5.308, 9.598, 6.048], [4.627, 8.132, 5.697], [0.841, 7.464, 6.8], [4.285, 0.281, 5.631], [5.259, 2.52, 13.222], [5.821, 9.186, 12.185], [8.04, 9.073, 14.897], [6.7, 8.655, 15.778], [4.343, 5.45, 5.944], [10.373, 6.645, 9.475], [7.071, 8.557, 11.331], [6.32, 4.879, 12.547], [1.825, 6.081, 12.771], [1.233, 3.819, 11.861], [2.838, 5.892, 10.29], [7.111, 1.923, 10.475], [1.712, 0.873, 5.566], [0.368, 5.39, 12.255], [8.482, 9.117, 11.949], [3.814, 3.438, 22.204], [6.608, 8.809, 18.97], [4.928, 2.776, 18.297], [9.014, 8.684, 24.158], [1.463, 8.88, 18.624], [10.311, 3.433, 23.787], [2.4, 8.686, 22.686], [5.063, 3.434, 23.788], [6.534, 10.434, 22.396], [6.68, 1.697, 18.989], [2.298, 3.765, 19.004], [9.063, 6.933, 22.201], [9.488, 10.608, 20.105], [9.014, 1.686, 24.158], [10.311, 6.933, 23.786], [10.312, 10.433, 23.787], [7.648, 1.684, 22.683], [1.049, 5.27, 18.156], [2.661, 8.774, 20.518], [3.988, 3.28, 20.022], [8.116, 4.19, 15.745], [9.063, 10.433, 22.201], [3.765, 8.687, 24.162], [8.659, 2.74, 16.794], [6.833, 1.814, 16.828], [3.764, 5.19, 24.163], [2.398, 5.187, 22.687], [4.016, 7.136, 19.972], [5.501, 10.491, 18.581], [0.955, 5.184, 24.209], [3.764, 1.687, 24.161], [9.014, 5.185, 24.159], [1.286, 6.936, 22.398], [10.434, 3.296, 17.968], [9.064, 3.434, 22.2], [6.208, 8.683, 24.207], [7.886, 3.347, 18.647], [6.536, 3.433, 22.398], [2.431, 1.878, 16.778], [5.062, 10.433, 23.788], [1.484, 1.885, 18.535], [5.336, 7.278, 18.465], [6.207, 1.684, 24.209], [8.114, 10.559, 18.641], [1.285, 3.434, 22.399], [1.286, 10.436, 22.398], [7.649, 5.184, 22.683], [5.268, 1.662, 20.521], [2.398, 1.685, 22.687], [9.384, 6.778, 20.099], [0.158, 5.12, 20.272], [7.648, 8.684, 22.684], [4.06, 10.456, 20.148], [9.856, 6.416, 18.215], [9.451, 1.246, 15.709], [3.814, 10.435, 22.203], [5.062, 6.933, 23.787], [6.534, 6.933, 22.396], [3.814, 6.937, 22.203], [1.595, 5.217, 16.326], [7.921, 8.444, 20.429], [0.956, 8.684, 24.211], [2.949, 10.314, 18.385], [2.664, 1.601, 20.385], [9.319, 3.562, 20.112], [4.359, 5.208, 20.202], [8.044, 5.258, 20.545], [0.956, 1.683, 24.211], [2.364, 6.907, 18.667], [6.207, 5.183, 24.209], [5.204, 8.782, 20.496], [10.433, 8.671, 19.97], [4.47, 0.968, 16.822], [5.714, 9.944, 15.811], [5.987, 5.034, 17.131], [1.403, 3.302, 14.74], [8.229, 6.216, 14.258], [7.537, 8.415, 17.216], [3.196, 7.169, 15.605], [0.83, 8.618, 16.789], [6.012, 7.259, 15.407], [10.494, 1.869, 20.224], [4.705, 1.959, 10.798], [3.884, 4.537, 12.254], [7.985, 1.681, 20.609], [7.328, 0.926, 13.993], [0.266, 10.664, 18.407], [9.444, 9.733, 16.651], [3.748, 9.064, 14.088]]}, "run_times": ["melt and quench of 2 cells with the learned potential PET-MAD, 64 runs (161 atoms): 1,936 to 6,638 s each on 4 vCPUs (AMD EPYC, Intel Xeon).", "r²SCAN relaxation, 128 runs (161 atoms): 107 to 960 s each on 16 vCPUs (AMD EPYC, Intel Xeon).", "HSE06 single point, 4 runs (161 atoms): 423 to 945 s each on 16 vCPUs (AMD EPYC, Intel Xeon)."]}